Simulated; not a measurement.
{"formula": "Y3Ga2Si2", "space_group": "C2/m", "property": "orbital make-up of the electronic states", "method": {"name": "r²SCAN, with Löwdin's projections of the states", "program": "our DFT code", "known_error": "In our tests on 61 crystals, our DFT code and VASP agreed within 0.05 eV on a centre and 1 point on a share nine times in ten, but another choice of orbitals often changes a share by 10 to 60% of itself, and typically moves a centre by 0.1 eV, or by 0.3 for an early metal's d and 0.7 for a metal's p."}, "notes": ["Our DFT code projects the states on free atoms' orbitals, made orthogonal by Löwdin's method, and our own script averages over energy, so counts and shares are approximate.", "A shell's centre is the mean energy of the middle 80% of its filled states, over all its element's atoms, and its marks are the means around their 10% and 90% points. Its count includes its share of the bonds, so a formally empty shell has one too.", "Energies are from the Fermi level, and states are counted down to −17 eV. A shell may have gaps between its marks, so its centre is a mean and needn't be a level. Weight in a distant band can pull a mark far out, and the centre too.", "Densities of states are of both spins, and are converged to about 5%, except beside narrow peaks and in dips. Those at the Fermi level are averaged over about 0.1 eV, so beside a steep edge they take in its tail.", "The rest of the states lies in shells that aren't named, such as most elements' outer s, or in no orbital, as between the atoms. Most metals' empty p shells aren't projected on, so their neighbours' counts and shares take in part of that weight.", "The d shell of Y is wide enough to take in part of the neighbours' states, so its weight in the filled states and at the Fermi level can be too high."], "structure": {"cell": {"a": 10.608, "b": 4.24, "c": 7.31, "beta": 113.11}, "sites": [["Y", "2a", 0, 0, 0], ["Y", "4i", 0.178, 0, 0.6278], ["Ga", "4i", 0.3097, 0, 0.0723], ["Si", "4i", 0.4685, 0, 0.6516]], "relaxed_in": "r²SCAN", "starting_structure": "a calculated one from the Alexandria database"}, "values": {"filled_shells": {"Y 4d": {"electrons_per_atom": 2.1, "centre_eV": -2.07, "lower_mark_eV": -6.9, "upper_mark_eV": -0.3}, "Ga 4s": {"electrons_per_atom": 1.0, "centre_eV": -7.37, "lower_mark_eV": -9.8, "upper_mark_eV": -3.6}, "Ga 4p": {"electrons_per_atom": 2.4, "centre_eV": -3.06, "lower_mark_eV": -7.8, "upper_mark_eV": -0.8}, "Si 3p": {"electrons_per_atom": 3.0, "centre_eV": -2.76, "lower_mark_eV": -5.9, "upper_mark_eV": -1.1}}, "states_at_the_fermi_level_per_eV_per_atom": 0.47, "mean_states_per_eV_per_atom_in_ranges_from_the_fermi_level": {"−1.5 to 0 eV": 0.54, "−0.3 to 0 eV": 0.47, "0 to 0.3 eV": 0.49, "0 to 1.5 eV": 0.35}, "shares_at_the_fermi_level_percent": {"Y 4d": 70, "Si 3p": 13, "Ga 4p": 10, "Ga 4s": 2, "the rest": 6}, "states_at_the_fermi_level_per_eV_per_atom_of_its_element": {"Y 4d": 0.76, "Ga 4s": 0.027, "Ga 4p": 0.16, "Si 3p": 0.21}}, "ground_state": {"method": "r²SCAN", "program": "our DFT code", "energy_above_hull_meV_per_atom": 65, "magnetic_order": "none"}, "notes_on_the_results": {"notes": ["Within 1.5 eV of the Fermi level the density of states, per eV and atom and averaged over about 0.1 eV, is highest (0.70) at −1.25 eV. Within 1.5 eV of the Fermi level it is lowest (0.19) at +1.15 eV."]}, "run_times": {"this_property": ["Our DFT code, r²SCAN single point with density of states (7 atoms, 486 k-points, 2,890-point k-mesh for the density of states): 30 s on 16 vCPUs (AMD EPYC)."]}}